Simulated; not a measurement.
{"formula": "Sr3Pt2Sn7", "space_group": "Cmmm", "property": "electric field gradients and quadrupole couplings", "method": {"name": "r²SCAN", "program": "dft", "known_error": "These runs use's own PAW data, which differ from the ground state's."}, "notes": ["The gradients are for atoms at rest. Vzz is the tensor's principal value of largest size. A coupling is the size of eQVzz/h, for the isotope's tabulated quadrupole moment Q (Stone, IAEA, INDC(NDS)-0833, 2021). A site's number counts its element's sites in the structure's order.", "Spin–orbit coupling is left out, which can move the gradients at and beside Pt and Sn. In our tests it moved some heavy elements' by next to nothing, and Bi's in Bi₂Se₃ by over half.", "We haven't compared a gradient at Pt with measurement, so the known error doesn't cover it."], "values": {"sites": {"Sr1": {"Vzz_1e21_V_per_m2": 0.83, "asymmetry": 0.67, "isotope": "87Sr", "quadrupole_coupling_size_MHz": 6.13, "highest_NQR_line_MHz": 0.984}, "Sr2": {"Vzz_1e21_V_per_m2": -0.9, "asymmetry": 0.56, "isotope": "87Sr", "quadrupole_coupling_size_MHz": 6.64, "highest_NQR_line_MHz": 1.08}, "Pt": {"Vzz_1e21_V_per_m2": -4.16, "asymmetry": 0.14, "Vzz_axis": "along b (towards a neighbouring Sn)"}, "Sn1": {"Vzz_1e21_V_per_m2": 11.6, "asymmetry": 0.13}, "Sn2": {"Vzz_1e21_V_per_m2": 12.7, "asymmetry": 0.31}, "Sn3": {"Vzz_1e21_V_per_m2": 21.1, "asymmetry": 0.15}, "Sn4": {"Vzz_1e21_V_per_m2": 18.8, "asymmetry": 0.32}}}, "structure": {"cell": {"a": 4.723, "b": 28.755, "c": 4.771}, "sites": [["Sr", "2a", 0, 0, 0], ["Sr", "4j", 0, 0.3194, 0.5], ["Pt", "4i", 0, 0.1302, 0], ["Sn", "2c", 0.5, 0, 0.5], ["Sn", "4i", 0, 0.2211, 0], ["Sn", "4i", 0, 0.4148, 0], ["Sn", "4j", 0, 0.0852, 0.5]], "relaxed_in": "r²SCAN", "starting_structure": "a calculated one from the Alexandria database"}, "ground_state": {"method": "r²SCAN", "program": "dft", "energy_above_hull_meV_per_atom": 43, "magnetic_order": "none"}, "notes_on_the_results": {"notes": ["By Löwdin's projections in the DFT code, Pt's d orbitals hold 9.07 electrons, and dxy + dx²−y² − (dxz + dyz)/2 − dz² is −0.03, with z along the axis of Vzz. These counts move charge from anions to cations, so they compare only between sites with like neighbours, and to about 0.03 electron. A positive imbalance makes Vzz more positive, but uneven p orbitals, which aren't counted, often outweigh it.", "The gradient at Pt is what is left of large parts that cancel.", "At Sr1, Sr2, Sn1, Sn2, Sn3 and Sn4, a coarser mesh of k-points may change the gradient by up to a quarter, or by 0.04 × 10²¹ V/m² where it is small."]}, "run_times": {"this_property": ["r²SCAN single point with electric field gradients (12 atoms, 630 k-points): 2.2 min on 4 vCPUs (Intel Xeon).", "r²SCAN single point with electric field gradients on a coarser k-mesh as a check (12 atoms, 432 k-points): 2.1 min on 4 vCPUs (Intel Xeon).", "r²SCAN single point (12 atoms, 432 k-points): 20 s on 16 vCPUs (AMD EPYC).", "Together these used 23 vCPU-minutes."]}}